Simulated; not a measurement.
{"formula": "Cs3PdCl7", "space_group": "P4/mbm", "property": "band gap", "method": {"name": "HSE06, without phonons or spin–orbit coupling, but for the values that name the coupling", "program": "dft", "known_error": "We have no test on such crystals, and in our tests on nine compounds of Pd, Pt or Ir without moments, none an oxide, fluoride or chloride, HSE06 missed the measured gap by 0.3 eV on average, either way."}, "values": {"band_gap_eV": 2.19, "gap_type": "indirect, but nearly direct", "valence_top_at": "Γ", "conduction_bottom_at": "A", "least_direct_gap_eV": 2.22, "least_direct_gap_at": "A", "band_gap_with_spin_orbit_eV": 2.17}, "structure": {"cell": {"a": 9.785, "c": 7.14}, "sites": [["Cs", "2a", 0, 0, 0], ["Cs", "4h", 0.1788, 0.6788, 0.5], ["Pd", "2d", 0, 0.5, 0], ["Cl", "2b", 0, 0, 0.5], ["Cl", "4g", 0.1682, 0.6682, 0], ["Cl", "8k", 0.3815, 0.8815, 0.2304]], "relaxed_in": "r²SCAN+rVV10", "starting_structure": "a calculated one from the Alexandria database"}, "ground_state": {"method": "r²SCAN+rVV10", "program": "dft", "energy_above_hull_meV_per_atom": 34, "band_gap_eV": 1.28, "magnetic_order": "none"}, "notes_on_the_results": {"notes": ["The gap with spin–orbit coupling is HSE06's, less the 0.02 eV that the coupling takes from the gap in r²SCAN on this structure."]}, "run_times": {"this_property": ["HSE06 single point with band energies (22 atoms, 36 k-points, bands at 4 k-points): 44 s on 32 vCPUs (Intel Xeon).", "r²SCAN single point, 2 runs (22 atoms): 30 s (16 k-points) and 45 s (54 k-points) on 4 vCPUs (Intel Xeon).", "r²SCAN single point with band energies, 2 runs (22 atoms, 16 k-points): 15 s (bands at 17 k-points) and 29 s (bands at 31 k-points) on 16 vCPUs (Intel Xeon).", "r²SCAN+SOC single point with band energies (22 atoms, 16 k-points, with a search for the band edges over many further k-points): 30 s on 16 vCPUs (Intel Xeon).", "Together these used 48 vCPU-minutes.", "Of these, the runs added for a study of the band edges with spin–orbit coupling (methods run: r²SCAN, r²SCAN+SOC) used 25 vCPU-minutes.", "A calculation may also rest on runs that weren't added for it."]}}